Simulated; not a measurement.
{"series": "dissociative adsorption, as the face changes (reaction: H₂O(g) → OH* + H*; crystal: InN; cover of the other sites: none)", "what_changes": "the face", "about": "These values are gathered from the members' own records, and the series may have further members that aren't given here. A pair of members is compared in the methods that have both. The methods disagree on it if two put it in opposite orders, each by more than any stated margin, and it's otherwise too close to tell if one is within that margin. Signs are counted likewise. A percentage is null where the mean size is within the margin. Agreement between methods doesn't show that they're right.", "quantities": [{"quantity": "the barrier from the lowest earlier minimum on the surface to the saddle, in eV", "methods_and_checks": ["Plane-wave PAW DFT on slabs in the DFT code, with no zero-point terms. A learned potential proposed the structures, r²SCAN+rVV10 converged them, and any other method is a single point on those. This sort of step missed our check against measurements. Against 3 measured activation energies of hydrides' and HCl's sticking on Si(001) and Ge(001), with zero-point terms added and the lowest of our mechanisms for each, r²SCAN+rVV10 was off by 0.33 eV on average (98% of their mean size), and too low in each. On the same structures the error was 0.26 eV (77%) in HSE06-D3(BJ), 0.21 eV (62%) in rev-vdW-DF2, 0.19 eV (57%) in RPBE. An apparent activation energy of sticking is only a rough measure of the saddle's energy from the gas. RPBE has no dispersion term, so can put a state that dispersion binds, as it does a large adsorbed molecule, far too high. The methods' agreement is therefore also counted without it."], "members": [{"member": "(000-1)-2×2 with metal adatoms, at an adatom and the nearest rest atom (bare In and bare N)", "note": "A path with no barrier was found."}, {"member": "(0001)-2×2 with metal adatoms, at an adatom and the nearest rest atom (bare In and bare In)", "r²SCAN+rVV10": 0.94, "HSE06-D3(BJ)": 1.06, "rev-vdW-DF2": 0.86, "RPBE": 0.93}, {"member": "(10-10), at two bonded surface atoms (bare In and bare N)", "note": "A path with no barrier was found."}, {"member": "(11-20), at two bonded surface atoms (bare In and bare N)", "note": "Its own record lists a doubt.", "r²SCAN+rVV10": 0.93, "HSE06-D3(BJ)": 0.92, "rev-vdW-DF2": 0.92, "RPBE": 0.83, "ωB97M-V": 1.0}], "agreement": {"margin": 0.03, "all methods but RPBE": {"on_each_member's_sign": {"agree": 2, "disagree": 0}, "on_each_pair's_order": {"agree": 0, "disagree": 1}}, "all methods": {"on_each_member's_sign": {"agree": 2, "disagree": 0}, "on_each_pair's_order": {"agree": 0, "disagree": 1}}, "HSE06-D3(BJ) against r²SCAN+rVV10": {"on_each_member's_sign": {"agree": 2, "disagree": 0}, "on_each_pair's_order": {"agree": 0, "disagree": 0, "too_close_to_tell": 1}, "mean_difference": 0.055, "mean_absolute_difference_as_percent_of_the_mean_size": 7.0, "mean_absolute_difference_in_changes_between_members_as_percent_of_their_mean_size": null}, "rev-vdW-DF2 against r²SCAN+rVV10": {"on_each_member's_sign": {"agree": 2, "disagree": 0}, "on_each_pair's_order": {"agree": 0, "disagree": 0, "too_close_to_tell": 1}, "mean_difference": -0.045, "mean_absolute_difference_as_percent_of_the_mean_size": 4.8, "mean_absolute_difference_in_changes_between_members_as_percent_of_their_mean_size": null}, "RPBE against r²SCAN+rVV10": {"on_each_member's_sign": {"agree": 2, "disagree": 0}, "on_each_pair's_order": {"agree": 0, "disagree": 0, "too_close_to_tell": 1}, "mean_difference": -0.055, "mean_absolute_difference_as_percent_of_the_mean_size": 5.9, "mean_absolute_difference_in_changes_between_members_as_percent_of_their_mean_size": null}}}, {"quantity": "the largest rise on the whole way from the reactants to the products, any desorption included, in eV", "methods_and_checks": ["Plane-wave PAW DFT on slabs in the DFT code, with no zero-point terms. A learned potential proposed the structures, r²SCAN+rVV10 converged them, and any other method is a single point on those. This sort of step missed our check against measurements. Against 3 measured activation energies of hydrides' and HCl's sticking on Si(001) and Ge(001), with zero-point terms added and the lowest of our mechanisms for each, r²SCAN+rVV10 was off by 0.33 eV on average (98% of their mean size), and too low in each. On the same structures the error was 0.26 eV (77%) in HSE06-D3(BJ), 0.21 eV (62%) in rev-vdW-DF2, 0.19 eV (57%) in RPBE. An apparent activation energy of sticking is only a rough measure of the saddle's energy from the gas. RPBE has no dispersion term, so can put a state that dispersion binds, as it does a large adsorbed molecule, far too high. The methods' agreement is therefore also counted without it."], "members": [{"member": "(000-1)-2×2 with metal adatoms, at an adatom and the nearest rest atom (bare In and bare N)", "note": "No saddle was found.", "r²SCAN+rVV10": 0.0}, {"member": "(0001)-2×2 with metal adatoms, at an adatom and the nearest rest atom (bare In and bare In)", "r²SCAN+rVV10": 0.94, "HSE06-D3(BJ)": 1.06, "rev-vdW-DF2": 0.86, "RPBE": 0.93}, {"member": "(10-10), at two bonded surface atoms (bare In and bare N)", "note": "A path with no barrier was found. The rise from the adsorbed complex is unknown."}, {"member": "(11-20), at two bonded surface atoms (bare In and bare N)", "note": "Its own record lists a doubt.", "r²SCAN+rVV10": 0.93, "HSE06-D3(BJ)": 0.92, "rev-vdW-DF2": 0.92, "RPBE": 0.83, "ωB97M-V": 1.0}], "agreement": {"margin": 0.03, "all methods but RPBE": {"on_each_member's_sign": {"agree": 2, "disagree": 0}, "on_each_pair's_order": {"agree": 0, "disagree": 1}}, "all methods": {"on_each_member's_sign": {"agree": 2, "disagree": 0}, "on_each_pair's_order": {"agree": 0, "disagree": 1}}, "HSE06-D3(BJ) against r²SCAN+rVV10": {"on_each_member's_sign": {"agree": 2, "disagree": 0}, "on_each_pair's_order": {"agree": 0, "disagree": 0, "too_close_to_tell": 1}, "mean_difference": 0.055, "mean_absolute_difference_as_percent_of_the_mean_size": 7.0, "mean_absolute_difference_in_changes_between_members_as_percent_of_their_mean_size": null}, "rev-vdW-DF2 against r²SCAN+rVV10": {"on_each_member's_sign": {"agree": 2, "disagree": 0}, "on_each_pair's_order": {"agree": 0, "disagree": 0, "too_close_to_tell": 1}, "mean_difference": -0.045, "mean_absolute_difference_as_percent_of_the_mean_size": 4.8, "mean_absolute_difference_in_changes_between_members_as_percent_of_their_mean_size": null}, "RPBE against r²SCAN+rVV10": {"on_each_member's_sign": {"agree": 2, "disagree": 0}, "on_each_pair's_order": {"agree": 0, "disagree": 0, "too_close_to_tell": 1}, "mean_difference": -0.055, "mean_absolute_difference_as_percent_of_the_mean_size": 5.9, "mean_absolute_difference_in_changes_between_members_as_percent_of_their_mean_size": null}}}, {"quantity": "the saddle's energy from the gas, in eV", "methods_and_checks": ["Plane-wave PAW DFT on slabs in the DFT code, with no zero-point terms. A learned potential proposed the structures, r²SCAN+rVV10 converged them, and any other method is a single point on those. This sort of step missed our check against measurements. Against 3 measured activation energies of hydrides' and HCl's sticking on Si(001) and Ge(001), with zero-point terms added and the lowest of our mechanisms for each, r²SCAN+rVV10 was off by 0.33 eV on average (98% of their mean size), and too low in each. On the same structures the error was 0.26 eV (77%) in HSE06-D3(BJ), 0.21 eV (62%) in rev-vdW-DF2, 0.19 eV (57%) in RPBE. An apparent activation energy of sticking is only a rough measure of the saddle's energy from the gas. RPBE has no dispersion term, so can put a state that dispersion binds, as it does a large adsorbed molecule, far too high. The methods' agreement is therefore also counted without it."], "members": [{"member": "(000-1)-2×2 with metal adatoms, at an adatom and the nearest rest atom (bare In and bare N)", "note": "A path with no barrier was found."}, {"member": "(0001)-2×2 with metal adatoms, at an adatom and the nearest rest atom (bare In and bare In)", "r²SCAN+rVV10": -0.12, "HSE06-D3(BJ)": 0.04, "rev-vdW-DF2": 0.03, "RPBE": 0.48}, {"member": "(10-10), at two bonded surface atoms (bare In and bare N)", "note": "A path with no barrier was found."}, {"member": "(11-20), at two bonded surface atoms (bare In and bare N)", "note": "Its own record lists a doubt.", "r²SCAN+rVV10": -0.51, "HSE06-D3(BJ)": -0.43, "rev-vdW-DF2": -0.35, "RPBE": 0.02, "ωB97M-V": -0.41}], "agreement": {"margin": 0.03, "all methods but RPBE": {"on_each_member's_sign": {"agree": 1, "disagree": 1}, "on_each_pair's_order": {"agree": 1, "disagree": 0}}, "all methods": {"on_each_member's_sign": {"agree": 0, "disagree": 1, "too_close_to_tell": 1}, "on_each_pair's_order": {"agree": 1, "disagree": 0}}, "HSE06-D3(BJ) against r²SCAN+rVV10": {"on_each_member's_sign": {"agree": 1, "disagree": 1}, "on_each_pair's_order": {"agree": 1, "disagree": 0}, "mean_difference": 0.12, "mean_absolute_difference_as_percent_of_the_mean_size": 38.1, "mean_absolute_difference_in_changes_between_members_as_percent_of_their_mean_size": 20.5}, "rev-vdW-DF2 against r²SCAN+rVV10": {"on_each_member's_sign": {"agree": 1, "disagree": 0, "too_close_to_tell": 1}, "on_each_pair's_order": {"agree": 1, "disagree": 0}, "mean_difference": 0.155, "mean_absolute_difference_as_percent_of_the_mean_size": 49.2, "mean_absolute_difference_in_changes_between_members_as_percent_of_their_mean_size": 2.6}, "RPBE against r²SCAN+rVV10": {"on_each_member's_sign": {"agree": 0, "disagree": 1, "too_close_to_tell": 1}, "on_each_pair's_order": {"agree": 1, "disagree": 0}, "mean_difference": 0.565, "mean_absolute_difference_as_percent_of_the_mean_size": 179.4, "mean_absolute_difference_in_changes_between_members_as_percent_of_their_mean_size": 17.9}}}, {"quantity": "the reaction energy, in eV", "methods_and_checks": ["Plane-wave PAW DFT on slabs in the DFT code, with no zero-point terms. A learned potential proposed the structures, r²SCAN+rVV10 converged them, and any other method is a single point on those. This sort of step missed our check against measurements. Against 3 measured activation energies of hydrides' and HCl's sticking on Si(001) and Ge(001), with zero-point terms added and the lowest of our mechanisms for each, r²SCAN+rVV10 was off by 0.33 eV on average (98% of their mean size), and too low in each. On the same structures the error was 0.26 eV (77%) in HSE06-D3(BJ), 0.21 eV (62%) in rev-vdW-DF2, 0.19 eV (57%) in RPBE. An apparent activation energy of sticking is only a rough measure of the saddle's energy from the gas. RPBE has no dispersion term, so can put a state that dispersion binds, as it does a large adsorbed molecule, far too high. The methods' agreement is therefore also counted without it."], "members": [{"member": "(000-1)-2×2 with metal adatoms, at an adatom and the nearest rest atom (bare In and bare N)", "r²SCAN+rVV10": -2.72, "HSE06-D3(BJ)": -2.88, "rev-vdW-DF2": -2.41, "RPBE": -2.29}, {"member": "(0001)-2×2 with metal adatoms, at an adatom and the nearest rest atom (bare In and bare In)", "note": "The program warned of one of its states in HSE06-D3(BJ).", "r²SCAN+rVV10": -1.71, "HSE06-D3(BJ)": -1.57, "rev-vdW-DF2": -1.52, "RPBE": -1.08}, {"member": "(10-10), at two bonded surface atoms (bare In and bare N)", "note": "In HSE06-D3(BJ) another of its products lies lower. In its lowest product a fragment is also bonded to a further atom of the surface, and other members may have missed such a form.", "r²SCAN+rVV10": -2.39, "HSE06-D3(BJ)": -2.25, "rev-vdW-DF2": -2.13, "RPBE": -1.79}, {"member": "(11-20), at two bonded surface atoms (bare In and bare N)", "note": "Its own record lists a doubt.", "r²SCAN+rVV10": -1.7, "HSE06-D3(BJ)": -1.67, "rev-vdW-DF2": -1.48, "RPBE": -1.13, "ωB97M-V": -1.76}], "agreement": {"margin": 0.03, "all methods but RPBE": {"on_each_member's_sign": {"agree": 4, "disagree": 0}, "on_each_pair's_order": {"agree": 5, "disagree": 1}}, "all methods": {"on_each_member's_sign": {"agree": 4, "disagree": 0}, "on_each_pair's_order": {"agree": 5, "disagree": 1}}, "HSE06-D3(BJ) against r²SCAN+rVV10": {"on_each_member's_sign": {"agree": 4, "disagree": 0}, "on_each_pair's_order": {"agree": 5, "disagree": 0, "too_close_to_tell": 1}, "mean_difference": 0.0375, "mean_absolute_difference_as_percent_of_the_mean_size": 5.5, "mean_absolute_difference_in_changes_between_members_as_percent_of_their_mean_size": 27.0}, "rev-vdW-DF2 against r²SCAN+rVV10": {"on_each_member's_sign": {"agree": 4, "disagree": 0}, "on_each_pair's_order": {"agree": 5, "disagree": 0, "too_close_to_tell": 1}, "mean_difference": 0.245, "mean_absolute_difference_as_percent_of_the_mean_size": 11.5, "mean_absolute_difference_in_changes_between_members_as_percent_of_their_mean_size": 10.7}, "RPBE against r²SCAN+rVV10": {"on_each_member's_sign": {"agree": 4, "disagree": 0}, "on_each_pair's_order": {"agree": 5, "disagree": 0, "too_close_to_tell": 1}, "mean_difference": 0.558, "mean_absolute_difference_as_percent_of_the_mean_size": 26.2, "mean_absolute_difference_in_changes_between_members_as_percent_of_their_mean_size": 16.8}}}, {"quantity": "the adsorption energy, in eV", "methods_and_checks": ["Plane-wave PAW DFT on slabs in the DFT code, with no zero-point terms. A learned potential proposed the structures, r²SCAN+rVV10 converged them, and any other method is a single point on those. This sort of step missed our check against measurements. Against 3 measured activation energies of hydrides' and HCl's sticking on Si(001) and Ge(001), with zero-point terms added and the lowest of our mechanisms for each, r²SCAN+rVV10 was off by 0.33 eV on average (98% of their mean size), and too low in each. On the same structures the error was 0.26 eV (77%) in HSE06-D3(BJ), 0.21 eV (62%) in rev-vdW-DF2, 0.19 eV (57%) in RPBE. An apparent activation energy of sticking is only a rough measure of the saddle's energy from the gas. RPBE has no dispersion term, so can put a state that dispersion binds, as it does a large adsorbed molecule, far too high. The methods' agreement is therefore also counted without it."], "members": [{"member": "(0001)-2×2 with metal adatoms, at an adatom and the nearest rest atom (bare In and bare In)", "r²SCAN+rVV10": -1.05, "HSE06-D3(BJ)": -1.02, "rev-vdW-DF2": -0.83, "RPBE": -0.45}, {"member": "(10-10), at two bonded surface atoms (bare In and bare N)", "note": "In its lowest product a fragment is also bonded to a further atom of the surface, and other members may have missed such a form.", "r²SCAN+rVV10": -0.87, "HSE06-D3(BJ)": -0.82, "rev-vdW-DF2": -0.72, "RPBE": -0.4}, {"member": "(11-20), at two bonded surface atoms (bare In and bare N)", "note": "Its own record lists a doubt.", "r²SCAN+rVV10": -1.44, "HSE06-D3(BJ)": -1.36, "rev-vdW-DF2": -1.27, "RPBE": -0.82, "ωB97M-V": -1.4}], "agreement": {"margin": 0.03, "all methods but RPBE": {"on_each_member's_sign": {"agree": 3, "disagree": 0}, "on_each_pair's_order": {"agree": 3, "disagree": 0}}, "all methods": {"on_each_member's_sign": {"agree": 3, "disagree": 0}, "on_each_pair's_order": {"agree": 3, "disagree": 0}}, "HSE06-D3(BJ) against r²SCAN+rVV10": {"on_each_member's_sign": {"agree": 3, "disagree": 0}, "on_each_pair's_order": {"agree": 3, "disagree": 0}, "mean_difference": 0.0533, "mean_absolute_difference_as_percent_of_the_mean_size": 4.8, "mean_absolute_difference_in_changes_between_members_as_percent_of_their_mean_size": 8.8}, "rev-vdW-DF2 against r²SCAN+rVV10": {"on_each_member's_sign": {"agree": 3, "disagree": 0}, "on_each_pair's_order": {"agree": 3, "disagree": 0}, "mean_difference": 0.18, "mean_absolute_difference_as_percent_of_the_mean_size": 16.1, "mean_absolute_difference_in_changes_between_members_as_percent_of_their_mean_size": 12.3}, "RPBE against r²SCAN+rVV10": {"on_each_member's_sign": {"agree": 3, "disagree": 0}, "on_each_pair's_order": {"agree": 3, "disagree": 0}, "mean_difference": 0.563, "mean_absolute_difference_as_percent_of_the_mean_size": 50.3, "mean_absolute_difference_in_changes_between_members_as_percent_of_their_mean_size": 26.3}}}]}